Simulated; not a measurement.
{"formula": "Ti6Co7", "space_group": "R-3m", "property": "electric field gradients and quadrupole couplings", "method": {"name": "r²SCAN", "program": "dft", "known_error": "In our tests on 74 crystals, none a known magnet or with a U, 83 quadrupole couplings lay typically 10% from the measured ones, but small ones can be far off, and in four salts with nearly degenerate d orbitals Fe's Mössbauer splittings were mostly 1.6 to 3 times too large."}, "notes": ["The gradients are for atoms at rest. Vzz is the tensor's principal value of largest size. A coupling is the size of eQVzz/h, for the isotope's tabulated quadrupole moment Q (Stone, IAEA, INDC(NDS)-0833, 2021). A site's number counts its element's sites in the structure's order.", "The gradients are those of the magnetic state, whose order, uneven filling of the orbitals or slight distortion can give a site a gradient or an asymmetry that the structure's symmetry forbids. Where it makes a site's atoms differ, the largest is given. An NQR line leaves out the hyperfine field of that order, which would split it.", "The remaining notes are on the crystal's structure and ground state.", "r²SCAN puts the magnetic metals Cr, Fe and Co too low in energy beside many of their compounds, so one that has been made can seem unstable, most of all where that element is among its competing phases.", "r²SCAN can give a metal moments that are too large, or that the real one lacks, and can choose the wrong order."], "caution": "Some of these results are doubtful; see the notes after them.", "values": {"sites": {"Ti1": {"Vzz_1e21_V_per_m2": -3.75, "asymmetry": 0.0, "isotope": "49Ti", "quadrupole_coupling_size_MHz": 22.4, "highest_NQR_line_MHz": 4.81}, "Ti2": {"Vzz_1e21_V_per_m2": -0.17, "asymmetry": 0.0, "isotope": "49Ti", "quadrupole_coupling_size_MHz": 1.02, "highest_NQR_line_MHz": 0.219}, "Ti3": {"Vzz_1e21_V_per_m2": 4.15, "asymmetry": 0.0, "isotope": "49Ti", "quadrupole_coupling_size_MHz": 24.8, "highest_NQR_line_MHz": 5.31}, "Co1": {"Vzz_1e21_V_per_m2": -3.81, "asymmetry": 0.0, "Vzz_axis": "along c", "isotope": "59Co", "quadrupole_coupling_size_MHz": 38.7, "highest_NQR_line_MHz": 8.29}, "Co2": {"Vzz_1e21_V_per_m2": -3.4, "asymmetry": 0.83, "Vzz_axis": "at 32° to its shortest bond (to Co)", "isotope": "59Co", "quadrupole_coupling_size_MHz": 34.6, "highest_NQR_line_MHz": 6.87}}}, "structure": {"cell": {"a": 4.757, "c": 26.06}, "sites": [["Ti", "6c", 0, 0, 0.1665], ["Ti", "6c", 0, 0, 0.3464], ["Ti", "6c", 0, 0, 0.4504], ["Co", "3a", 0, 0, 0], ["Co", "18h", 0.1679, 0.8321, 0.9247]], "relaxed_in": "r²SCAN", "starting_structure": "a calculated one from the Open Quantum Materials Database"}, "ground_state": {"method": "r²SCAN", "program": "dft", "energy_above_hull_meV_per_atom": 152, "magnetic_order": "ferrimagnetic"}, "notes_on_the_results": {"notes": ["By Löwdin's projections, Co1's d orbitals hold 7.78 electrons, and dxy + dx²−y² − (dxz + dyz)/2 − dz² is −0.02, with z along the axis of Vzz; Co2's d orbitals hold 7.81 electrons, and dxy + dx²−y² − (dxz + dyz)/2 − dz² is +0.03, with z along the axis of Vzz. These counts move charge from anions to cations, so they compare only between sites with like neighbours, and to about 0.03 electron. A positive imbalance makes Vzz more positive, but uneven p orbitals, which aren't counted, often outweigh it.", "At Ti1, Ti2 and Ti3, a coarser mesh of k-points may change the gradient by up to a quarter, or by 0.04 × 10²¹ V/m² where it is small.", "Where the asymmetry is near 1, Vzz's sign and axis say little."]}, "run_times": {"this_property": ["r²SCAN single point with electric field gradients, 2 runs (13 atoms, spin-polarised): 52 s (578 k-points) and 64 s (1,323 k-points) on 16 vCPUs (AMD EPYC).", "r²SCAN single point (13 atoms, 578 k-points, spin-polarised): 65 s on 16 vCPUs (Intel Xeon).", "Together these used 48 vCPU-minutes."]}}